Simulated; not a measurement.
{"formula": "Zr3TiCo8", "space_group": "R3m", "property": "orbital make-up of the electronic states", "method": {"name": "r²SCAN, with Löwdin's projections of the states", "program": "our DFT code", "known_error": "In our tests on 61 crystals, our DFT code and VASP agreed within 0.05 eV on a centre and 1 point on a share nine times in ten, but another choice of orbitals often changes a share by 10 to 60% of itself, and typically moves a centre by 0.1 eV, or by 0.3 for an early metal's d and 0.7 for a metal's p."}, "notes": ["Our DFT code projects the states on free atoms' orbitals, made orthogonal by Löwdin's method, and our own script averages over energy, so counts and shares are approximate.", "A shell's centre is the mean energy of the middle 80% of its filled states, over all its element's atoms, and its marks are the means around their 10% and 90% points. Its count includes its share of the bonds, so a formally empty shell has one too.", "Energies are from the Fermi level, and states are counted down to −12 eV, or −17 for Zr 4d and Ti 3d. A shell may have gaps between its marks, so its centre is a mean and needn't be a level. Weight in a distant band can pull a mark far out, and the centre too.", "Densities of states are of both spins, and are converged to about 5%, except beside narrow peaks and in dips. Those at the Fermi level are averaged over about 0.1 eV, so beside a steep edge they take in its tail.", "The rest of the states lies in shells that aren't named, such as most elements' outer s, or in no orbital, as between the atoms. Most metals' empty p shells aren't projected on, so their neighbours' counts and shares take in part of that weight.", "The remaining notes are on the crystal's structure and ground state.", "r²SCAN puts the magnetic metals Cr, Fe and Co too low in energy beside many of their compounds, so one that has been made can seem unstable, most of all where that element is among its competing phases.", "r²SCAN can give a metal moments that are too large, or that the real one lacks, and can choose the wrong order."], "values": {"filled_shells": {"Zr 4d": {"electrons_per_atom": 3.2, "centre_eV": -2.68, "lower_mark_eV": -4.9, "upper_mark_eV": -0.6}, "Ti 3d": {"electrons_per_atom": 2.8, "centre_eV": -2.12, "lower_mark_eV": -4.3, "upper_mark_eV": -0.4}, "Co 3d": {"electrons_per_atom": 7.8, "centre_eV": -2.59, "lower_mark_eV": -4.2, "upper_mark_eV": -0.9}}, "states_at_the_fermi_level_per_eV_per_atom": 0.61, "mean_states_per_eV_per_atom_in_ranges_from_the_fermi_level": {"−1.5 to 0 eV": 0.89, "−0.3 to 0 eV": 0.73, "0 to 0.3 eV": 0.81, "0 to 1.5 eV": 1.32}, "shares_at_the_fermi_level_percent": {"Co 3d": 48, "Zr 4d": 24, "Ti 3d": 11, "the rest": 17}, "states_at_the_fermi_level_per_eV_per_atom_of_its_element": {"Zr 4d": 0.58, "Ti 3d": 0.81, "Co 3d": 0.44}}, "structure": {"cell": {"a": 4.869, "c": 23.87}, "sites": [["Zr", "3a", 0, 0, 0], ["Zr", "3a", 0, 0, 0.1266], ["Zr", "3a", 0, 0, 0.506], ["Ti", "3a", 0, 0, 0.6292], ["Co", "3a", 0, 0, 0.3148], ["Co", "3a", 0, 0, 0.8148], ["Co", "9b", 0.1673, 0.8327, 0.3974], ["Co", "9b", 0.1661, 0.8339, 0.8991]], "relaxed_in": "r²SCAN", "starting_structure": "a calculated one from the Alexandria database"}, "ground_state": {"method": "r²SCAN", "program": "our DFT code", "energy_above_hull_meV_per_atom": 49, "magnetic_order": "ferrimagnetic"}, "notes_on_the_results": {"notes": ["Within 1.5 eV of the Fermi level the density of states, per eV and atom and averaged over about 0.1 eV, is highest (2.04) at +0.75 eV. It stays above half of that from +0.23 to +1.18 eV. Within 1.5 eV of the Fermi level it is lowest (0.61) at the Fermi level."]}, "run_times": {"this_property": ["Our DFT code, r²SCAN single point with density of states (12 atoms, 9×9×9 k-mesh, 16×16×16 k-mesh for the density of states, spin-polarised): 3.6 min on 16 vCPUs (AMD EPYC)."]}}